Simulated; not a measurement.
{"material": "amorphous SiO₂/largely crystalline HfO₂ with an oxide layer of 75% Ge and 25% Th", "family": "dipole layers between amorphous silica and largely crystalline hafnia", "design": {"dopant": "Ge", "codopant": "Th", "share": 25}, "added_cations_1e14_per_cm2": {"Ge": 5.44, "Th": 1.81}, "method": "Learned potentials made this structure. NEP89 quenched the two films, and PET-MAD relaxed them, and then, with every mass set to 25 u, melted the middle of the stack at 5000 K, held it at 3200 K for 4.5 ps, cooled it to 1400 K in 9 ps and then to 100 K, and relaxed it. r²SCAN at 500 eV (PAW, Γ point, dipole correction) then relaxed it for up to 12 steps, towards 0.12 eV/Å. Atoms tagged 0 stayed where the potentials put them, and those tagged 2 moved as one body. The undoped stacks' and crystalline oxides' values were calculated beforehand in the DFT code, with the same PAW files. A threshold shift is the vacuum step of a blank, which is the same stack with a layer of HfO₂, less this stack's.", "check_against_measurements": "This method missed its check: for six elements, differences between mean shifts were 0.32 V off, where 0.25 was allowed and predicting no change gives 0.44. That supports a large change's direction, and not its size. The other quantities are unchecked. No measured shift was compared for Ge. No measured shift was compared for Th.", "limits": "There is no silicon channel, gate metal or fixed charge, and the layer was put at the interface by hand. The potentials have no explicit long-range electrostatics. PET-MAD's energies favour large dipoles more than r²SCAN's do, so it probably exaggerates differences between layers. The slab's free faces can set its gap. The melt's height is fixed by an assumed volume for each oxide, which the added thickness mostly repeats.", "note": "This is one small glass. Its step scatters from glass to glass by 0.6 to 1.2 V, depending on the layer, so only the mean of many is a prediction. A state's shares are as the DFT code divides it among the atoms, and another division would give other shares.", "zero_of_the_shifts": "The blank only adds HfO₂ to HfO₂, which should shift nothing, yet its vacuum step lies 0.26 ± 0.05 V from that of the stack with no layer, for an unknown cause. So the zero of these shifts is unsure by about that much, and those from the blank were mostly more negative than the measured ones. This layer's mean shift is negative from the blank and positive from the stack with no layer, so the calculation doesn't show which way it moves a threshold.", "threshold_shift_of_all_cells_V": {"mean": -0.106, "standard_error": 0.07, "cells": 124, "mean_from_the_stack_with_no_layer": 0.166}, "r2SCAN": {"vacuum_step_hafnia_less_silica_eV": -0.947, "slab_gap_eV": 2.906, "highest_filled_state_shares": {"O": 0.95, "Si": 0.0, "Hf": 0.04, "Th": 0.0, "Ge": 0.0}, "lowest_empty_state_shares": {"O": 0.57, "Si": 0.03, "Hf": 0.05, "Th": 0.0, "Ge": 0.35}, "threshold_shift_V": 0.199, "largest_force_left_eV_per_angstrom": 1.233, "dopants": {"Ge": {"effective_coordination_number": 4.08, "oxygen_bond_angstrom": 1.771, "share_of_its_oxygens_on_Si": 0.27, "share_of_its_oxygens_on_Hf": 0.64}, "Th": {"effective_coordination_number": 5.67, "oxygen_bond_angstrom": 2.349, "share_of_its_oxygens_on_Si": 0.36, "share_of_its_oxygens_on_Hf": 0.57}}, "Si_O_Si_bridges": 42, "oxygens_on_one_Si": 12, "O_O_bonds": 0}, "structure_from_the_learned_potentials": {"cell_angstrom": [10.5, 10.5, 29.0], "elements": "O Si Si O Si Si O O O O O O O O Si Si O Si O O Si O Si O O O O O O O O O Si Si Si Si O Si O O O O O O O O O Si Si Si O O Si O Si Si Si O O Si O Si O O O O O O O O Si O O O O Hf O Hf Hf O O Hf O O Hf O O O O O O O O O Hf O O O O Hf Hf O Hf Hf Hf O O Hf O Hf O O Hf Hf Hf O Hf O Hf Hf O Hf O O O O O O O O O O O O Hf O O Hf O O Hf Hf O O O O O O O O O Th O Ge O O O Ge O Th O O O Ge Ge Ge O Ge", "tags": "001111010100100111101010100001111000001110011111100001000101111000001001212112212111211222221112121212211222212222211212111111122121111222211212111111111111111111111111", "positions_angstrom": [[3.792, 8.636, 7.597], [7.759, 6.128, 5.864], [9.847, 1.364, 9.482], [5.827, 7.255, 12.552], [0.032, 8.794, 8.958], [1.483, 8.618, 11.821], [2.529, 9.743, 5.668], [4.073, 5.242, 9.809], [0.84, 8.974, 7.471], [9.607, 7.417, 8.889], [9.82, 1.981, 8.0], [0.315, 0.647, 5.98], [0.917, 8.604, 10.292], [5.934, 2.507, 5.574], [5.158, 8.145, 8.338], [4.16, 9.394, 10.957], [7.577, 1.62, 13.621], [3.226, 1.093, 8.982], [3.009, 2.442, 9.818], [5.305, 6.587, 7.956], [1.38, 0.922, 13.363], [7.894, 6.068, 7.475], [3.624, 4.86, 11.345], [7.062, 10.428, 5.528], [6.44, 2.972, 9.653], [6.581, 5.103, 5.416], [7.075, 1.338, 7.726], [5.059, 8.904, 5.291], [7.426, 7.683, 5.455], [5.091, 8.423, 9.932], [3.069, 8.441, 11.646], [6.523, 0.272, 10.068], [7.842, 3.508, 10.258], [0.003, 4.905, 6.003], [1.467, 10.311, 6.753], [2.9, 5.617, 5.797], [6.392, 8.9, 7.596], [5.436, 4.038, 5.881], [8.402, 6.96, 11.891], [3.493, 6.07, 12.416], [8.71, 2.143, 10.323], [0.161, 3.307, 5.85], [8.515, 2.015, 5.677], [7.62, 4.075, 11.808], [8.835, 10.055, 12.571], [0.635, 1.871, 10.317], [2.094, 4.239, 11.252], [8.968, 0.652, 13.72], [6.144, 1.42, 9.046], [7.073, 1.446, 6.107], [10.377, 5.223, 7.602], [4.625, 1.343, 8.305], [3.629, 8.592, 5.961], [8.65, 4.779, 9.565], [6.535, 8.962, 5.957], [9.963, 1.967, 6.38], [4.356, 5.309, 8.221], [2.169, 1.924, 12.366], [9.2, 5.596, 5.282], [1.897, 2.655, 10.962], [3.272, 10.367, 10.021], [4.622, 6.704, 13.445], [9.741, 10.224, 9.29], [1.372, 5.433, 5.329], [4.016, 4.548, 5.21], [2.956, 5.472, 7.423], [5.168, 4.098, 7.497], [2.117, 0.875, 7.827], [10.355, 1.492, 13.611], [3.246, 7.139, 5.389], [9.157, 5.873, 8.455], [0.869, 7.42, 12.667], [4.235, 7.406, 23.79], [4.072, 3.563, 20.049], [0.737, 10.22, 23.745], [5.895, 9.869, 19.397], [5.695, 9.012, 17.49], [0.737, 3.601, 22.255], [4.237, 8.852, 22.268], [0.7, 9.027, 20.186], [5.989, 5.016, 21.773], [2.73, 5.417, 19.787], [7.704, 3.901, 20.058], [8.431, 2.49, 17.204], [4.236, 3.6, 22.257], [9.708, 1.434, 19.266], [2.695, 0.644, 18.888], [5.988, 10.266, 21.783], [0.736, 4.966, 23.73], [7.734, 10.22, 23.744], [7.739, 4.967, 23.73], [2.487, 5.014, 21.774], [5.864, 1.24, 18.864], [6.495, 7.4, 15.828], [2.282, 9.218, 18.891], [7.734, 2.162, 23.786], [2.683, 4.592, 17.932], [7.734, 7.407, 23.789], [4.906, 1.783, 13.806], [5.985, 6.262, 23.36], [9.882, 0.94, 17.049], [4.234, 2.16, 23.788], [0.737, 8.854, 22.27], [2.622, 2.463, 18.249], [6.086, 3.638, 13.394], [2.487, 2.486, 21.973], [9.487, 7.739, 21.978], [7.736, 8.853, 22.269], [9.485, 10.266, 21.788], [5.756, 4.584, 19.695], [5.985, 7.739, 21.977], [2.486, 10.267, 21.786], [9.486, 6.261, 23.36], [9.485, 1.019, 23.369], [2.486, 6.262, 23.36], [2.011, 7.016, 18.894], [6.295, 5.302, 16.04], [0.736, 2.162, 23.785], [9.509, 10.0, 19.571], [5.986, 1.015, 23.367], [6.184, 3.337, 15.441], [2.289, 6.285, 16.916], [8.221, 10.364, 17.835], [5.967, 4.153, 17.785], [1.022, 3.889, 19.982], [4.738, 3.862, 11.966], [7.686, 9.154, 20.122], [9.485, 2.487, 21.974], [4.24, 10.218, 23.742], [6.302, 0.601, 15.978], [4.237, 4.966, 23.73], [0.803, 2.424, 17.378], [0.237, 5.728, 17.361], [6.744, 9.486, 14.155], [7.494, 9.218, 16.251], [9.487, 5.014, 21.773], [5.984, 2.487, 21.974], [7.735, 3.601, 22.256], [2.487, 7.74, 21.978], [4.589, 6.134, 19.731], [6.417, 2.203, 17.188], [2.486, 1.017, 23.368], [8.137, 5.348, 17.011], [0.736, 7.406, 23.789], [8.875, 8.05, 17.126], [10.177, 4.963, 13.01], [9.68, 6.876, 14.859], [9.04, 0.072, 15.294], [2.217, 0.976, 14.752], [4.122, 7.794, 14.582], [1.79, 5.917, 15.007], [7.134, 8.877, 11.74], [5.104, 5.316, 14.241], [6.142, 0.626, 14.21], [1.236, 9.986, 12.648], [4.154, 9.085, 19.988], [4.448, 6.18, 16.761], [8.503, 5.473, 12.729], [7.564, 4.996, 14.129], [9.616, 3.76, 18.799], [3.046, 8.339, 17.023], [5.121, 9.951, 12.093], [0.414, 9.951, 17.887], [3.319, 2.484, 14.967], [0.525, 6.247, 13.879], [4.712, 7.898, 16.313], [3.884, 2.165, 16.751], [9.379, 6.5, 16.561]]}, "structure_after_r2SCAN": {"cell_angstrom": [10.5, 10.5, 29.0], "elements": "O Si Si O Si Si O O O O O O O O Si Si O Si O O Si O Si O O O O O O O O O Si Si Si Si O Si O O O O O O O O O Si Si Si O O Si O Si Si Si O O Si O Si O O O O O O O O Si O O O O Hf O Hf Hf O O Hf O O Hf O O O O O O O O O Hf O O O O Hf Hf O Hf Hf Hf O O Hf O Hf O O Hf Hf Hf O Hf O Hf Hf O Hf O O O O O O O O O O O O Hf O O Hf O O Hf Hf O O O O O O O O O Th O Ge O O O Ge O Th O O O Ge Ge Ge O Ge", "tags": "001111010100100111101010100001111000001110011111100001000101111000001001212112212111211222221112121212211222212222211212111111122121111222211212111111111111111111111111", "positions_angstrom": [[3.792, 8.636, 7.597], [7.759, 6.128, 5.864], [9.789, 1.301, 9.443], [5.667, 7.158, 12.216], [0.024, 8.774, 8.91], [1.396, 8.657, 11.738], [2.529, 9.743, 5.668], [4.073, 5.226, 9.787], [0.84, 8.974, 7.471], [9.573, 7.416, 8.906], [9.82, 1.981, 8.0], [0.315, 0.647, 5.98], [0.981, 8.561, 10.179], [5.934, 2.507, 5.574], [5.158, 8.145, 8.338], [4.101, 9.408, 10.957], [7.087, 1.399, 13.231], [3.22, 1.106, 8.974], [2.946, 2.425, 9.836], [5.305, 6.587, 7.956], [0.974, 0.995, 13.142], [7.894, 6.068, 7.475], [3.456, 4.802, 11.229], [7.062, 10.428, 5.528], [6.391, 2.925, 9.626], [6.581, 5.103, 5.416], [7.075, 1.338, 7.726], [5.059, 8.904, 5.291], [7.426, 7.683, 5.455], [5.004, 8.442, 9.932], [3.005, 8.554, 11.744], [6.44, 0.196, 10.03], [7.808, 3.463, 10.177], [0.003, 4.905, 6.003], [1.467, 10.311, 6.753], [2.9, 5.617, 5.797], [6.392, 8.9, 7.596], [5.436, 4.038, 5.881], [8.326, 6.761, 11.834], [3.31, 6.047, 12.244], [8.66, 2.091, 10.283], [0.161, 3.307, 5.85], [8.515, 2.015, 5.677], [7.508, 3.988, 11.714], [8.735, 10.032, 12.233], [0.587, 1.752, 10.284], [1.896, 4.285, 11.03], [8.594, 0.588, 13.423], [6.126, 1.379, 9.028], [7.073, 1.446, 6.107], [10.377, 5.223, 7.602], [4.625, 1.343, 8.305], [3.629, 8.592, 5.961], [8.624, 4.742, 9.528], [6.535, 8.962, 5.957], [9.963, 1.967, 6.38], [4.356, 5.309, 8.221], [1.871, 2.117, 12.412], [9.2, 5.596, 5.282], [1.759, 2.678, 10.89], [3.254, 10.407, 10.05], [4.516, 6.63, 13.204], [9.694, 10.169, 9.24], [1.372, 5.433, 5.329], [4.016, 4.548, 5.21], [2.956, 5.472, 7.423], [5.168, 4.098, 7.497], [2.117, 0.875, 7.827], [9.954, 1.524, 13.399], [3.246, 7.139, 5.389], [9.157, 5.873, 8.455], [0.715, 7.503, 12.591], [3.827, 6.95, 23.355], [3.631, 3.173, 19.628], [0.329, 9.764, 23.31], [5.507, 9.614, 19.086], [5.371, 8.81, 17.152], [0.329, 3.145, 21.82], [3.829, 8.396, 21.833], [0.254, 8.667, 19.744], [5.581, 4.56, 21.339], [2.432, 5.197, 19.454], [7.294, 3.443, 19.668], [8.116, 2.329, 16.799], [3.828, 3.144, 21.822], [9.304, 1.126, 18.864], [2.282, 0.427, 18.49], [5.581, 9.81, 21.349], [0.328, 4.51, 23.295], [7.326, 9.764, 23.31], [7.331, 4.511, 23.295], [2.079, 4.558, 21.339], [5.511, 0.986, 18.493], [6.257, 7.138, 15.596], [1.897, 8.979, 18.561], [7.326, 1.706, 23.351], [2.377, 4.372, 17.601], [7.326, 6.951, 23.354], [4.302, 1.451, 13.588], [5.578, 5.806, 22.925], [9.553, 0.753, 16.71], [3.827, 1.704, 23.353], [0.329, 8.398, 21.836], [2.066, 2.32, 18.198], [5.925, 3.472, 13.166], [2.079, 2.03, 21.538], [9.079, 7.283, 21.544], [7.328, 8.397, 21.834], [9.077, 9.81, 21.354], [5.366, 4.112, 19.294], [5.578, 7.283, 21.542], [2.078, 9.811, 21.351], [9.078, 5.805, 22.925], [9.077, 0.563, 22.934], [2.078, 5.806, 22.925], [1.701, 6.782, 18.584], [6.029, 5.061, 15.818], [0.328, 1.706, 23.35], [9.094, 9.67, 19.138], [5.578, 0.559, 22.932], [5.789, 3.049, 15.103], [2.004, 6.069, 16.627], [7.73, 10.27, 17.376], [5.704, 3.748, 17.399], [0.765, 3.374, 19.501], [4.45, 3.696, 11.876], [7.293, 8.8, 19.662], [9.078, 2.031, 21.54], [3.832, 9.762, 23.307], [5.649, 0.285, 15.438], [3.83, 4.51, 23.296], [0.388, 2.258, 17.052], [-0.036, 5.56, 16.996], [6.73, 9.214, 13.803], [7.155, 8.986, 15.875], [9.079, 4.558, 21.338], [5.577, 2.031, 21.539], [7.327, 3.145, 21.821], [2.079, 7.284, 21.543], [4.296, 5.744, 19.351], [6.213, 1.797, 16.798], [2.078, 0.561, 22.933], [7.853, 5.195, 16.821], [0.328, 6.95, 23.354], [8.608, 7.921, 16.801], [10.106, 4.824, 12.77], [9.412, 6.645, 14.55], [8.675, -0.013, 14.958], [1.75, 0.834, 14.604], [4.021, 7.746, 14.313], [1.652, 5.778, 14.69], [7.16, 8.658, 11.544], [5.0, 5.233, 13.96], [5.707, 0.187, 13.622], [1.004, 10.094, 12.378], [3.766, 8.769, 19.571], [4.176, 5.953, 16.474], [8.4, 5.29, 12.712], [7.421, 4.726, 14.047], [9.199, 3.518, 18.451], [2.726, 8.119, 16.702], [5.087, 10.01, 12.1], [0.046, 9.721, 17.48], [3.32, 1.478, 14.978], [0.376, 6.162, 13.627], [4.428, 7.677, 16.073], [3.498, 2.03, 16.537], [9.081, 6.338, 16.283]]}, "run_times": ["melt and quench of 2 cells with the learned potential PET-MAD, 64 runs (168 atoms): 2,076 to 5,942 s each on 4 vCPUs (AMD EPYC, Intel Xeon).", "r²SCAN relaxation, 127 runs (168 atoms): 163 to 1,431 s each on 16 vCPUs (AMD EPYC, Intel Xeon).", "HSE06 single point, 4 runs (168 atoms): 518 to 877 s each on 16 vCPUs (AMD EPYC, Intel Xeon)."]}